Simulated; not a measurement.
{"subject": "Diffusion of one Co adatom on Ru(0001) with Ni in a quarter of its top layer", "series": ["Adatoms on Ru(0001) with Ni in a quarter of its top layer, in which the adatom changes", "Co adatoms on Ru(0001), with a solute in a quarter of its top layer, in which the solute changes"], "substrate": "The cell has Ni₄Ru₆₀ and one adatom, in 10.79 × 10.79 Å at 60°, and is 21.9 Å high. It was cut from the hcp crystal (a = 2.697 Å in r²SCAN+rVV10, and r²SCAN+rVV10's c/a of 1.577), with close-packed rows along x, and its lowest 32 atoms are held. The added element's arrangement is a chosen model, p(2×2), and wasn't compared with others, such as mixed, clustered or misfitted ones. The clean slab was relaxed in each semilocal method, also from one random shake, which found nothing lower by over 0.02 eV. No other reconstruction was tried, whatever the real face does.", "method": {"r²SCAN+rVV10": "Plane-wave PAW in the DFT code, with a cutoff of 510 eV (the middle of a smooth one), 3 × 3 k-points centred on Γ, Gaussian smearing of 0.15 eV extrapolated to zero, and a dipole correction. Spin is collinear, with a free moment. Each site and saddle is converged to 0.03 eV/Å on DFT's own forces, and each saddle's DFT curvature along its path is negative or nearly zero, unless a doubt says otherwise. Forces had an SCF tolerance of 1e-6 eV an atom, which is looser than the default. Each energy had the default, and the program's search for lower electronic states.", "PBEsol": "Converged in the same way at its own lattice constant (-0.2%), with a cutoff of 420 eV. r²SCAN+rVV10's points didn't give its barriers, so it had a search of its own, from those paths.", "RPBE": "Converged in the same way at its own lattice constant (+1.4%), with a cutoff of 420 eV. r²SCAN+rVV10's points didn't give its barriers, so it had a search of its own, from those paths.", "search": "The learned potential PET-OMat-S v1.0.0, corrected to this case's 19 r²SCAN+rVV10 points, proposed the structures. From 9 unlike places it found 4 sites and traced 3 paths between sites, and 6 exchanges with one surface atom, of which DFT followed the lowest if it came within about 0.6 eV of the hops. Every energy here is DFT's, but which sites a saddle joins, and the stability of each point in other directions, rest on that corrected potential. An exchange that DFT didn't follow can still end far below the adatom's lowest site.", "left_out": "The energies have no zero-point or thermal part, and no spin–orbit coupling. The cell is neutral, and the surface has no defects but those named."}, "known_errors": ["No measurement on a strained, capped, alloyed or partly covered metal was compared. Against 87 measured barriers on flat faces, mostly of metals, r²SCAN+rVV10's median error is 26% (0.08 eV), more often too high than too low, which misses our mark of 20%. Between cases that share an adatom or a substrate and differ by over 0.1 eV, it has the right order in 169 of 186 pairs, with a mean error of 47% of the mean difference. The measurements have errors too, and those of different laboratories sometimes differ severalfold. On the 67 that all three have, the median errors are 25% in r²SCAN+rVV10, 26% in PBEsol and 19% in RPBE.", "Against 26 measured adsorption energies of metal atoms, nearly all on metals, r²SCAN+rVV10's median error is 26% (0.53 eV; always guessing the measured median gives 15%), and it binds too strongly in 21. That misses our mark of 10%.", "A harder search from other starts, begun on another potential, was made for 24 random cases of this sort. It changed none of 31 barriers by over 0.03 eV, and 2 more had a value in only one of the searches. Rearranged structures are only met by chance, and it met one over 0.1 eV below the usual search's lowest in 1 of those cases. In one its lowest site was 1.6 eV (20%) higher.", "In 15 random cases on flat metals, two more layers with a finer k-mesh and more vacuum changed barriers by a mean of 0.01 eV (2% of their mean size) and at most 0.03 eV, and adsorption energies by a mean of 0.04 eV (1% or less of their mean size) and at most 0.14 eV. In 1 case the larger cell gave no barrier. In one more the two cells' lowest sites were unlike structures, 2.8 eV apart.", "In 11 random cases on flat metals, a wider cell changed barriers by a mean of 0.01 eV (3% of their mean size) and at most 0.07 eV, and adsorption energies by a mean of 0.04 eV (1% of their mean size) and at most 0.11 eV. In one more the two cells' lowest sites were unlike structures, 1.1 eV apart."], "meanings": "An adsorption energy is from the clean slab and the free atom, and is negative where the atom binds. A barrier for hopping is the highest saddle on the lowest route that was found from the adatom's lowest site to a copy of it, less that site's energy. A structure counts as rearranged, and not as a site, if an atom of the slab has left its place, or if the adatom lies over 2 Å below where it would touch the slab from above (by covalent radii).", "energies_eV": {"barrier for hopping, in the easiest direction": {"r²SCAN+rVV10": 0.228, "PBEsol": 0.508, "RPBE": 0.427}, "adsorption energy": {"r²SCAN+rVV10": -3.966, "PBEsol": -4.84, "RPBE": -3.557}}, "agreement_between_methods": ["The barrier for hopping spans 0.280 eV among these 3 methods, or 72% of their mean size.", "The adsorption energy spans 1.283 eV among these 3 methods, or 31% of their mean size.", "They agree on the sign of each energy that more than one of them gives."], "rates_per_second": {"about": "At 25, 100, 250 and 400 °C, for crossing one copy of that saddle from the site that its barrier counts from, by transition-state theory with no tunnelling or recrossing. Every method takes r²SCAN+rVV10's prefactors, which treat the adatom alone, on a held slab, as a quantum harmonic oscillator. The prefactors haven't been checked against measurements, and an error of 0.1 eV in a barrier changes a rate 49-fold at 25 °C and 5.6-fold at 400 °C.", "hopping, in the easiest direction": {"prefactor": "3.0e12, 3.0e12, 3.0e12, 3.0e12 (from vibrations of 3.4, 3.4 and 5.5 THz at the site, and 4.0 and 5.4 THz across the saddle)", "r²SCAN+rVV10": "4.2e8, 2.5e9, 1.9e10, 5.8e10", "PBEsol": "7.8e3, 4.1e5, 3.8e7, 4.7e8", "RPBE": "1.8e5, 5.1e6, 2.3e8, 1.9e9", "fastest_over_slowest": "5.4e4, 6.0e3, 5.0e2, 1.2e2"}}, "routes_in_r²SCAN+rVV10": {"barrier for hopping, in the easiest direction": "Routes of this height span the whole plane. On the corrected potential one of them has 4 moves, of 1.7, 1.4, 1.4 and 1.7 Å, and advances by (-2.7, 4.7) Å."}, "sites_and_saddles_in_r²SCAN+rVV10": {"lowest site": {"place": "an hcp hollow (above an atom of the second layer)", "nearest_neighbours_A": "3 Ru at 2.40", "height_over_the_clean_slab's_outermost_atom_A": 1.75, "most_displaced_atom_of_the_slab": "Ru, by 0.10 Å", "adatom's_Bader_charge_e": 0.19, "adatom's_Hirshfeld_moment_muB": 2.21, "cell's_moment_muB": 2.55, "change_in_the_work_function_eV": -0.35, "atoms_around_the_adatom_A": "Co 0.00 0.00 0.00; Ru 1.45 -0.84 -1.73; Ru 0.00 1.67 -1.73; Ru -1.45 -0.83 -1.73; Ni 2.69 1.56 -1.74; Ni 0.00 -3.11 -1.74; Ni -2.70 1.56 -1.74; Ru 0.00 0.00 -3.80"}, "saddle of the hop": {"energy_over_the_lowest_site_eV": 0.228, "place": "a bridge", "nearest_neighbours_A": "1 Ru at 2.34, 1 Ru at 2.36", "height_over_the_clean_slab's_outermost_atom_A": 1.84, "most_displaced_atom_of_the_slab": "Ru, by 0.10 Å", "adatom's_Bader_charge_e": 0.22, "adatom's_Hirshfeld_moment_muB": 2.27, "cell's_moment_muB": 2.81, "change_in_the_work_function_eV": -0.41, "adatom's_rough_share_of_the_motion_along_the_path": 0.98, "atoms_around_the_adatom_A": "Co 0.00 0.00 0.00; Ru -1.44 0.13 -1.84; Ru 1.48 0.12 -1.84; Ni 0.02 -2.16 -1.80; Ru 0.01 2.46 -1.81; Ru -2.68 -2.19 -1.84; Ru 2.71 -2.19 -1.84; Ru 0.02 0.92 -3.90; Ni -2.69 2.48 -1.84; Ni 2.72 2.48 -1.84"}, "other site 1": {"energy_over_the_lowest_site_eV": 0.053, "place": "an hcp hollow (above an atom of the second layer)", "nearest_neighbours_A": "1 Ni at 2.32, 2 Ru at 2.41", "height_over_the_clean_slab's_outermost_atom_A": 1.71, "most_displaced_atom_of_the_slab": "Ru, by 0.12 Å", "adatom's_Bader_charge_e": 0.21, "adatom's_Hirshfeld_moment_muB": 2.3, "cell's_moment_muB": 4.03, "change_in_the_work_function_eV": -0.34, "atoms_around_the_adatom_A": "Co 0.00 0.00 0.00; Ni 0.00 1.55 -1.72; Ru -1.44 -0.95 -1.69; Ru 1.44 -0.95 -1.69; Ru -2.68 1.47 -1.71; Ru 2.69 1.47 -1.71; Ru 0.00 -3.20 -1.71; Ru 0.00 -0.10 -3.75"}}, "in_the_other_searches": {"PBEsol": {"lowest site": {"place": "an hcp hollow (above an atom of the second layer)", "nearest_neighbours_A": "3 Ru at 2.31", "size_of_the_adatom's_moment_muB": 1.47}, "saddle of the easiest hop": {"place": "a bridge", "nearest_neighbours_A": "1 Ni at 2.23, 1 Ru at 2.23, 1 Ru at 2.67", "size_of_the_adatom's_moment_muB": 2.03}}, "RPBE": {"lowest site": {"place": "an hcp hollow (above an atom of the second layer)", "nearest_neighbours_A": "3 Ru at 2.37", "size_of_the_adatom's_moment_muB": 1.79}, "saddle of the easiest hop": {"place": "a bridge", "nearest_neighbours_A": "1 Ru at 2.30, 1 Ni at 2.30", "size_of_the_adatom's_moment_muB": 2.17}}}, "clean_surface": {"work_function_eV": {"r²SCAN+rVV10": 5.01, "PBEsol": 5.07, "RPBE": 4.73}, "top_layer's_d_band_centre_from_the_Fermi_level_eV": {"r²SCAN+rVV10": {"Ni": -1.58, "Ru": -1.55}}}, "free_atom": {"moment_muB": {"r²SCAN+rVV10": 3.0, "PBEsol": 3.0, "RPBE": 3.0}}, "run_times": ["r²SCAN+rVV10 relaxation of a bulk metal in the DFT code (2 atoms): 12 s on 8 vCPUs (AMD EPYC).", "r²SCAN+rVV10 relaxation of a clean slab (64 atoms): 977 s on 16 vCPUs (AMD EPYC).", "search for sites and paths on the learned potential PET-OMat-S v1.0.0 (65 atoms): 132 s on 8 vCPUs (AMD EPYC).", "r²SCAN+rVV10 single points that steer the search in the DFT code, 4 runs (65 atoms): 359 to 541 s each on 16 vCPUs (AMD EPYC, Intel Xeon).", "search for sites and paths on the learned potential PET-OMat-S v1.0.0, corrected to the DFT points so far, 7 runs (65 atoms): 100 to 239 s each on 8 vCPUs (AMD EPYC, Intel Xeon).", "r²SCAN+rVV10 points that settle a minimum, and its search for lower states, in the DFT code, 2 runs (65 atoms): 620 to 1,007 s each on 16 vCPUs (AMD EPYC, Intel Xeon).", "r²SCAN+rVV10 points that settle a saddle, and its search for lower states, in the DFT code, 2 runs (65 atoms): 2,277 to 2,591 s each on 16 vCPUs (AMD EPYC, Intel Xeon).", "r²SCAN+rVV10 single point of a clean slab, with the search for lower states, in the DFT code (64 atoms): 1,201 s on 16 vCPUs (AMD EPYC).", "r²SCAN+rVV10 states of a free atom in the DFT code (1 atoms): 152 s on 8 vCPUs (AMD EPYC).", "r²SCAN+rVV10 single points for the adatom's vibrations in the DFT code, 2 runs (65 atoms): 1,229 to 1,422 s each on 16 vCPUs (AMD EPYC, Intel Xeon).", "PBEsol relaxation of a bulk metal in the DFT code (2 atoms): 8 s on 8 vCPUs (AMD EPYC).", "PBEsol relaxation of a clean slab, 2 runs (64 atoms): 35 to 340 s each on 16 vCPUs (AMD EPYC).", "PBEsol single point of a clean slab, with the search for lower states, in the DFT code (64 atoms): 303 s on 16 vCPUs (AMD EPYC).", "PBEsol states of a free atom in the DFT code (1 atoms): 26 s on 8 vCPUs (AMD EPYC).", "PBEsol points that settle a minimum, and its search for lower states, in the DFT code, 2 runs (65 atoms): 326 to 447 s each on 16 vCPUs (AMD EPYC, Intel Xeon).", "PBEsol points that settle a saddle, and its search for lower states, in the DFT code, 2 runs (65 atoms): 416 to 434 s each on 16 vCPUs (AMD EPYC, Intel Xeon).", "PBEsol single points that steer the search in the DFT code (65 atoms): 90 s on 16 vCPUs (AMD EPYC).", "RPBE relaxation of a bulk metal in the DFT code (2 atoms): 8 s on 8 vCPUs (AMD EPYC).", "RPBE relaxation of a clean slab, 2 runs (64 atoms): 28 to 346 s each on 16 vCPUs (AMD EPYC).", "RPBE single point of a clean slab, with the search for lower states, in the DFT code (64 atoms): 309 s on 16 vCPUs (Intel Xeon).", "RPBE states of a free atom in the DFT code (1 atoms): 30 s on 8 vCPUs (AMD EPYC).", "RPBE points that settle a minimum, and its search for lower states, in the DFT code, 2 runs (65 atoms): 313 to 370 s each on 16 vCPUs (AMD EPYC).", "RPBE points that settle a saddle, and its search for lower states, in the DFT code, 2 runs (65 atoms): 309 to 475 s each on 16 vCPUs (AMD EPYC).", "RPBE single points that steer the search in the DFT code (65 atoms): 105 s on 16 vCPUs (AMD EPYC)."]}